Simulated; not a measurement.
{"material": "amorphous Zr₅₈N₃₄Pd₈", "nominal_atomic_percent": {"N": 34.0, "Pd": 8.0, "Zr": 58.0}, "how_its_cells_were_made": "The learned potential PET-MAD-S 1.6 cooled 6 melts of about 100 atoms (starting temperature 3600 to 3900 K) at 83 to 770 K/ps, with its pressure corrected to DFT's, to 45% of their starting temperature, and then to 300 K in a few ps. VASP, in r²SCAN at one k-point, without spin, then relaxed each glass's atoms and volume at 0 K. Springs keep nitrogen atoms from pairing while a cell is hot, so a real melt might lose that nitrogen as gas. So fast a quench leaves more disorder than a real glass has, and the composition may really crystallise or unmix.", "cell": "Number 6 of 6. One cell's values scatter about the glass's.", "atoms_in_the_cell": {"N": 34, "Pd": 8, "Zr": 58}, "structure": {"method": "A learned potential's quench, relaxed in r²SCAN by VASP.", "cubic_cell_side_angstrom": 11.75, "positions_angstrom": {"N": [[9.02, 1.26, 10.57], [10.68, 11.58, 8.15], [7.27, 7.56, 9.56], [10.84, 1.88, 3.18], [2.9, 1.81, 4.15], [9.19, 1.94, 6.27], [8.62, 3.63, 8.33], [1.48, 3.33, 1.78], [8.25, 7.87, 0.43], [4.13, 5.14, 8.03], [6.12, 8.89, 3.81], [1.03, 7.74, 1.06], [2.26, 0.5, 1.22], [1.44, 8.18, 8.4], [2.23, 9.73, 11.2], [11.08, 4.12, 5.13], [2.43, 11.02, 8.35], [2.93, 1.57, 7.07], [11.05, 5.91, 2.44], [0.2, 7.25, 5.3], [5.34, 10.59, 9.87], [9.65, 10.78, 5.21], [8.14, 6.98, 4.01], [6.63, 5.52, 6.55], [7.02, 5.22, 1.74], [0.51, 5.16, 7.74], [10.72, 9.37, 11.54], [3.28, 1.43, 10.11], [10.25, 9.55, 2.6], [4.46, 3.25, 1.49], [5.44, 0.73, 0.69], [1.01, 10.02, 5.99], [5.84, 0.11, 6.72], [2.84, 6.25, 4.58]], "Pd": [[4.2, 6.89, 10.77], [4.64, 8.41, 6.93], [2.86, 4.71, 10.81], [2.74, 9.8, 3.28], [6.54, 2.37, 4.16], [7.64, 0.5, 2.61], [11.13, 2.11, 10.57], [10.22, 5.79, 10.75]], "Zr": [[1.23, 1.09, 8.65], [10.27, 11.13, 10.32], [3.7, 11.38, 11.49], [2.4, 6.27, 8.49], [5.8, 10.39, 2.1], [10.56, 7.78, 1.43], [6.66, 10.19, 8.12], [10.46, 3.82, 7.11], [3.33, 9.31, 9.24], [7.0, 5.05, 4.02], [1.15, 5.37, 5.68], [9.39, 9.78, 7.18], [8.27, 3.35, 10.4], [1.53, 2.67, 5.79], [9.09, 1.31, 8.39], [9.21, 8.2, 10.17], [6.81, 7.51, 5.65], [6.77, 2.97, 1.53], [9.22, 4.92, 1.48], [10.06, 6.23, 4.55], [4.91, 2.59, 11.09], [7.73, 0.32, 5.67], [0.34, 4.35, 9.64], [0.68, 8.18, 10.64], [4.13, 1.3, 2.35], [4.36, 0.34, 8.41], [1.28, 7.03, 3.15], [7.16, 5.97, 11.26], [7.0, 0.26, 11.05], [1.81, 2.24, 11.71], [2.19, 8.18, 6.0], [9.7, 1.77, 1.05], [11.24, 7.13, 7.57], [0.74, 10.39, 0.99], [9.26, 2.88, 4.34], [11.63, 3.95, 3.09], [3.42, 3.28, 8.39], [3.22, 8.32, 0.85], [1.15, 1.25, 2.93], [2.3, 11.58, 5.69], [8.32, 9.36, 4.07], [11.39, 9.27, 4.62], [6.2, 8.9, 11.05], [0.55, 10.07, 7.98], [8.71, 9.97, 1.01], [4.33, 7.52, 3.71], [4.38, 5.33, 5.94], [10.95, 0.54, 6.11], [8.39, 5.91, 8.19], [4.57, 1.76, 5.66], [6.99, 7.52, 2.17], [5.19, 10.3, 5.19], [7.07, 3.46, 6.91], [2.95, 4.12, 3.28], [4.84, 5.36, 1.3], [5.62, 6.56, 8.56], [10.15, 11.58, 3.21], [0.98, 5.4, 0.77]]}}, "density": {"method": "The volume that VASP's r²SCAN gave after the learned potential's quench.", "known_error": "Against 31 measured amorphous metals it was 3% high on average, and its root-mean-square error in a change was 9%.", "g_per_cm3": 6.77}, "resistivity": {"method": "Calculated by the Kubo–Greenwood formula, in r²SCAN without spin, by our plane-wave PAW DFT code, at 500 eV on a shifted 3×3×3 mesh. The formula's delta function is broadened to a half-width of 0.1 eV at 1/e of its height. The conductivity is averaged over the axes. The structure is VASP's relaxed one, with no thermal motion, so the temperature enters only by the Fermi function. Spin–orbit coupling, localisation beyond the cell, and a real sample's impurities, voids and surfaces are left out.", "known_error": "It narrowly missed our bar on 93 measured amorphous metals with under 40% of Mn, Fe and Co. It was about 10% low on average, and the root-mean-square error of the logarithm was 26% (32% among films), against 53% for one constant. By a split made afterwards, the 71 that are based on transition metals give 21% against 28%, with 83% of clearly different pairs in the right order, where our bar is 85%. All ten that measure over 300 µΩ cm came out at 0.4 to 0.7 of that. Only one of the 93 held nitrogen, and none was a boride or phosphide of an early transition metal.", "at_300_k_microohm_cm": 272.0, "at_other_broadenings_microohm_cm": {"0.05 eV": 287.0, "0.2 eV": 247.0, "0.4 eV": 243.0}, "notes_on_the_results": {"cautions": ["The ten checked alloys that were calculated at over 200 µΩ cm came out at 0.5 to 1.4 of their measured values, and mostly too low."]}}, "density_of_states": {"method": "Our sums over the same levels, in r²SCAN without spin, by our plane-wave PAW DFT code, each broadened by exp(−x²/s²) with s = 0.15 eV, and counting both spins.", "known_error": "It wasn't checked against measurements. A measured Sommerfeld coefficient is larger than the bare one, by the electrons' coupling to vibrations and spins.", "at_the_fermi_level_per_ev_and_atom": 0.52}, "run_times": ["r²SCAN ground state and Kubo–Greenwood sums in our DFT code (100 atoms): 184 s on 16 vCPUs (AMD EPYC)."]}